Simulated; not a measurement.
{"title": "HF adding across the Si–N back bond (to *NH) of (*N)₂(*NH)Si(CH₃), with H₂O as the proton's relay, on β-Si₃N₄(0001) with 6.0 NH₂ and 6.0 NH per nm²", "sort": "addition across a back bond", "process": "chemical etching, by neutral molecules or atoms in a vacuum, with no ions, light or solvent", "equation": "(*N)₂(*NH)Si(CH₃) + HF(g) + H₂O(g) → (*N)₂SiF(CH₃)···*NH₂ + H₂O(g)", "notation": "A star marks an atom that is bound to the rest of the solid, a dot a dangling bond, and (g) one molecule or atom in the gas.", "surface": "β-Si₃N₄(0001) with 6.0 NH₂ and 6.0 NH per nm². On the reacting Si atom, CH₃ took the place of NH₂.", "molecules": ["HF, hydrogen fluoride", "H₂O, water"], "series": [{"series": "A molecule breaks one of a surface atom's bonds (the etchant: HF; the surface: β-Si₃N₄(0001) with 6.0 NH₂ and 6.0 NH per nm²; the site: 1; the bond: to *NH (a back bond); the atom's end groups: (CH₃); the atom's bonds to the solid: 3)", "what_changes": "the proton's relay", "here": "H₂O"}, {"series": "A molecule breaks one of a surface atom's bonds (the etchant: HF; the proton's relay: H₂O; the surface: β-Si₃N₄(0001) with 6.0 NH₂ and 6.0 NH per nm²; the site: 1; the bond: to *NH (a back bond); the atom's bonds to the solid: 3)", "what_changes": "the atom's end groups", "here": "(CH₃)"}, {"series": "A molecule breaks one of a surface atom's bonds (the etchant: HF; the proton's relay: H₂O; the atom's end groups: (CH₃); the atom's bonds to the solid: 3; the kind of bond: one to the solid)", "what_changes": "the surface and its site", "here": "β-Si₃N₄(0001) with 6.0 NH₂ and 6.0 NH per nm²; site 1; (*N)₂(*NH)Si(CH₃); bond to *NH (a back bond)"}], "method": {"slab": "The slab was cut from the bulk crystal, with five atomic planes. Its lowest layers are held at the bulk's places, and their cut bonds are capped with H. Its top was annealed with the learned potential PET-MAD-S 1.6, and r²SCAN+rVV10 then chose among several forms. For this record DFT relaxed all but the 60 held atoms of the slab's 160 (Si₄₅CH₄₆N₆₈), in a periodic cell of 13.16 by 13.16 Å at 120° (1.50 nm²) that is 25 Å high. The cell's sides and the held atoms' places were set beforehand, with our DFT code, another plane-wave PAW code.", "dft": "Plane-wave PAW DFT in VASP 6.6.1, with a cutoff of 500 eV, the Γ point alone, Gaussian smearing of 0.01 eV and a dipole correction. Each gas is one molecule in a box, at the same cutoff. The PAW datasets are VASP's C_GW_new, F_GW_new, H_GW, N_GW_new, O_GW_new and Si, whose projectors are applied in real space on slabs. Structures were converged on r²SCAN+rVV10's own forces, to 0.03 eV/Å unless a doubt says otherwise, by our optimiser, in which a learned potential only chooses the next point. A few later relaxations took BFGS steps instead. Each energy is then a single point from a fresh start, with its total moment held at a whole number. Where a closed shell on a slab had orbitals that polarise easily, or a narrow gap, a start with opposed moments was tried too, and a triplet if that won, if the gap was narrow or, in r²SCAN+rVV10, if one atom had filled and empty levels close together. A molecule with a small gap was tried at other total moments. Other methods began from r²SCAN+rVV10's moments, and on a slab kept an open shell's total. The lowest state is given, and that search can miss a lower one. The values in HSE06-D3(BJ), rev-vdW-DF2 and RPBE are such single points on r²SCAN+rVV10's structures, and not those methods' own minima or saddles. RPBE has no dispersion term, so can put a state that dispersion binds, as it does a large adsorbed molecule, far too high. Short launches in RPBE start each run, seed its spins, and print the charges of r²SCAN+rVV10's orbitals, which they then hold still. Their energies and forces, of which VASP can warn, aren't used. HSE06's exact exchange is on VASP's coarser grid (PRECFOCK = Fast), which by an estimate puts about 1% of such cases off by 0.02 to 0.05 eV, or over 10% of a small value.", "search": "Paths were searched with the potential PET-MAD (PET-MAD-S 1.6, learned from r²SCAN without spin), with D3(BJ) added. From 1 choice of reacting atoms it relaxed 161 poses with the bonds half made, tried to climb from 11 of them to saddles, and drove the bonds from 16 other starts, and found 7 paths, repeats included. 5 of the lowest paths were then tried in DFT. The record gives one that runs downhill from the gas if there is one, and otherwise the lowest, preferring those without side reactions. Each saddle has a negative curvature in DFT, and was followed down on both sides. A lower path, or another reaction altogether, may exist. Any barrier between the gas and the path's start wasn't searched for in DFT. Beside those counts, a second search from 26 new starts, with another learned potential, offered DFT two further paths. The path that is given came from it. The lowest product was also sought by a second search, from new starts. Adsorbed forms were then sought again, by 350 relaxations on PET-MAD, this time also keeping those in which a proton passes to a base. Some began on the nearby NH₂ groups, which was only tried for hydrogen halides. DFT relaxed 6 of the new forms, which gave the adsorbed complex.", "clusters": "A value “on a cluster” is the slab's in HSE06-D3(BJ), plus the named method's less HSE06-D3(BJ)'s on CH19FN4OSi3, which is cut from each structure around the reacting atoms, with H on its 10 cut bonds. A gas is its own cluster. Those runs are PySCF's, all-electron and scalar-relativistic (X2C), with density fitting and no counterpoise correction. The functionals are in x2c-TZVPPall with added diffuse functions, and the VV10 and rVV10 terms are evaluated on densities that were converged without them. CCSD(T) is on restricted Hartree–Fock orbitals in x2c-TZVPPall, with a frozen core, and without the empty natural orbitals that MP2 and HSE06 hardly fill. MP2 adds those orbitals and the step to x2c-QZVPPall with diffuse functions, without extrapolating. Whatever the cluster leaves out, such as most of a molecule's binding by dispersion, stays the hybrid's. As a test of the cut, the change from r²SCAN+rVV10 to HSE06-D3(BJ) in the barrier differs by 0.01 eV between cluster and slab, or 1% of that value. In six steps of deposition, ωB97M-V's values on a cluster lay a mean 0.07 eV (6%) from its values on the whole slab in our DFT code, mostly binding more, and 0.19 eV (25%) for one adsorption.", "zero_point_terms": "They are harmonic, from the vibrations of 15 atoms at and around the reacting bonds, with all the others held. DFT's are from central differences of 0.03 Å, which soften the turning of an X–H, so that a free H₂'s or HF's reads up to about 200i cm⁻¹. "}, "known_errors": ["Where 17 saddles from the same search were set against experiments, mostly for small molecules on silicon and metals, r²SCAN+rVV10's energy from the gas was off by 0.38 eV on average (70% of their mean size), and too low in 16. Against seven measured activation energies of eliminations from silanes, halodisilanes and germanes in the gas, r²SCAN+rVV10 with zero-point terms was off by 0.18 eV on average (8%), and missed our mark on the changes between like reactions (0.28 eV off, or about 100% of their mean size). On those molecules ωB97M-V (7%) and CCSD(T) (5%) met our marks. The highest step of one atom's removal didn't predict the measured activation energies of eight whole etches of Si and SiO₂, and missed our mark. Three of those, all by halogens or their atoms, had a stage for which no path to a stable product was found, and the other five were off by 0.8 eV on average (about 80%). These checks, and any counts of repeated searches, are from calculations in our DFT code, another code. The quickest 26 of 28 steps that were searched afresh in both codes had the same sort of outcome, though in one a search found only a part of the path. Their r²SCAN+rVV10 barriers and other energies differed by a mean 0.018 eV (under 2%), and by at most 0.05 eV but for two reaction energies (0.13 and 0.28 eV), whose searches probably found different products. The other 2 weren't compared.", "In a random 44 steps with a whole barrier, a harder search from another seed moved that by a mean 0.04 eV (3%), and lowered no highest saddle by over 0.05 eV, but in two it found only a barrier 0.3 or 0.5 eV (5 or 48%) higher. Of eight with a partial or stray path, it lowered one by 1.05 eV (75% of those barriers' mean). Of 11 with no barrier, it gave a saddle in one. ", "Energies are electronic ones, extrapolated to no smearing, with no zero-point, thermal or entropy terms and no spin–orbit coupling. They hold for this slab and coverage, and the slab's size wasn't varied for this case.", "A lower adsorbed form may still lie nearby. "], "doubts": ["The crystal's own narrow channels run straight through the slab, to its held back."], "reacting_bonds": {"mechanism_searched": "The reacting Si atom gains F, and its N gains H. The proton goes by way of H₂O, which takes it and gives up one of its own. The learned potential found no product in which those two stay apart, so they may keep a dative bond (···).", "site_and_mechanism": "by a relay", "bonds_to_form": ["Si85–F161", "O163–H162", "N99–H164"], "bonds_to_break": ["F161–H162", "O163–H164"], "bonds_free_to_break_or_stay": ["Si85–N99"]}, "outcome": "Two saddles were found on the path. The step's largest rise is from the adsorbed complex to the products apart.", "values": [{"quantity": "barrier", "definition": "The energy of saddle 2 less that of the adsorbed complex. It's the path's largest rise from a minimum to a later saddle. The path itself starts 0.11 eV above the latter, and no barrier between those two was calculated. Each method takes its own largest such value, among the sound states that it calculated, so in CCSD(T) on a cluster it's from the path's start to saddle 2.", "eV": {"r²SCAN+rVV10": 1.35, "CCSD(T) on a cluster": 1.36, "HSE06-D3(BJ)": 1.41, "rev-vdW-DF2": 1.35, "RPBE": 1.64, "ωB97M-V on a cluster": 1.27}, "agreement": "The slab's 3 methods with dispersion span 0.06 eV, or 4% of r²SCAN+rVV10's value.", "zero_point_term_to_add_eV": {"r²SCAN+rVV10": 0.04}}, {"quantity": "saddle's energy from the gas", "definition": "The energy of saddle 2 less that of the reactants apart. It's negative where the saddle lies below the gas's level.", "eV": {"r²SCAN+rVV10": -0.1, "CCSD(T) on a cluster": 0.23, "HSE06-D3(BJ)": 0.13, "rev-vdW-DF2": 0.01, "RPBE": 0.99, "ωB97M-V on a cluster": 0.08}, "agreement": "The slab's 3 methods with dispersion disagree on the sign, and span 0.23 eV. RPBE, without dispersion, has the opposite sign to r²SCAN+rVV10. CCSD(T) on a cluster has the opposite sign to r²SCAN+rVV10. ωB97M-V on a cluster has the opposite sign to r²SCAN+rVV10.", "zero_point_term_to_add_eV": {"r²SCAN+rVV10": 0.22}}, {"quantity": "reverse barrier", "definition": "The energy of saddle 1 less that of intermediate 1. It's the largest such rise on the way back from the path's end.", "eV": {"r²SCAN+rVV10": 0.35, "CCSD(T) on a cluster": 0.42, "HSE06-D3(BJ)": 0.34, "rev-vdW-DF2": 0.33, "RPBE": 0.3, "ωB97M-V on a cluster": 0.46}, "agreement": "The slab's 3 methods with dispersion span 0.02 eV, or 6% of r²SCAN+rVV10's value.", "zero_point_term_to_add_eV": {"r²SCAN+rVV10": -0.11}}, {"quantity": "largest rise", "definition": "Each method's own largest rise from one state to a later one, between the reactants and the products, among the states that it calculated. In r²SCAN+rVV10 it's from the adsorbed complex to the products apart. In r²SCAN+rVV10 its surface after the step lies 0.23 eV above the lowest product found, so a better way to the gas may need up to that much less.", "eV": {"r²SCAN+rVV10": 2.0, "CCSD(T) on a cluster": 1.87, "HSE06-D3(BJ)": 1.99, "rev-vdW-DF2": 1.95, "RPBE": 1.81, "ωB97M-V on a cluster": 1.86}, "agreement": "The slab's 3 methods with dispersion span 0.05 eV, or 3% of r²SCAN+rVV10's value.", "zero_point_term_to_add_eV": {"r²SCAN+rVV10": -0.02}}, {"quantity": "adsorption energy", "definition": "The energy of the adsorbed complex less that of the reactants apart. It's negative where the gas binds, and includes a proton's move to a base. Only places near the reacting sites were searched.", "eV": {"r²SCAN+rVV10": -1.45, "CCSD(T) on a cluster": -1.11, "HSE06-D3(BJ)": -1.28, "rev-vdW-DF2": -1.34, "RPBE": -0.64, "ωB97M-V on a cluster": -1.2}, "agreement": "The slab's 3 methods with dispersion agree on the sign, and span 0.17 eV, or 12% of r²SCAN+rVV10's value. RPBE, without dispersion, has the same sign as r²SCAN+rVV10.", "zero_point_term_to_add_eV": {"r²SCAN+rVV10": 0.18}}, {"quantity": "reaction energy", "definition": "The energy of the products apart less that of the reactants apart. It's negative where the step releases energy. The surface after was relaxed from this path's end, and may not be in its lowest form.", "eV": {"r²SCAN+rVV10": 0.55, "CCSD(T) on a cluster": 0.74, "HSE06-D3(BJ)": 0.71, "rev-vdW-DF2": 0.61, "RPBE": 1.16, "ωB97M-V on a cluster": 0.66}, "agreement": "The slab's 3 methods with dispersion agree on the sign, and span 0.16 eV, or 29% of r²SCAN+rVV10's value. RPBE, without dispersion, has the same sign as r²SCAN+rVV10.", "zero_point_term_to_add_eV": {"r²SCAN+rVV10": 0.16}}, {"quantity": "reaction energy to the lowest product found", "definition": "The same equation's energy, to the lowest product found, which was built from another form of it by exchanging the places of unlike groups on one or two atoms, and relaxed by DFT. No path to that product was calculated. This case's series take this value. Its route or site: by a relay.", "eV": {"r²SCAN+rVV10": 0.32, "HSE06-D3(BJ)": 0.51, "rev-vdW-DF2": 0.41, "RPBE": 0.91}, "agreement": "The slab's 3 methods with dispersion agree on the sign, and span 0.19 eV, or 59% of r²SCAN+rVV10's value. RPBE, without dispersion, has the same sign as r²SCAN+rVV10."}, {"quantity": "reaction energy before anything leaves", "definition": "The energy of the path's end less that of the reactants apart.", "eV": {"r²SCAN+rVV10": -0.2, "CCSD(T) on a cluster": 0.08, "HSE06-D3(BJ)": 0.03, "rev-vdW-DF2": -0.06, "RPBE": 0.98, "ωB97M-V on a cluster": -0.02}, "agreement": "The slab's 3 methods with dispersion lie on both sides of zero, and span 0.23 eV, or 115% of r²SCAN+rVV10's value. RPBE, without dispersion, has the opposite sign to r²SCAN+rVV10. CCSD(T) on a cluster has the opposite sign to r²SCAN+rVV10.", "zero_point_term_to_add_eV": {"r²SCAN+rVV10": 0.27}}, {"quantity": "desorption energy of what leaves", "definition": "The energy of the products apart less that of the path's end. It includes the surface's relaxation afterwards, and no barrier to it was searched for. In r²SCAN+rVV10 its surface after the step lies 0.23 eV above the lowest product found, so a better way to the gas may need up to that much less.", "eV": {"r²SCAN+rVV10": 0.75, "CCSD(T) on a cluster": 0.67, "HSE06-D3(BJ)": 0.68, "rev-vdW-DF2": 0.67, "RPBE": 0.19, "ωB97M-V on a cluster": 0.68}, "agreement": "The slab's 3 methods with dispersion agree on the sign, and span 0.08 eV, or 11% of r²SCAN+rVV10's value. RPBE, without dispersion, has the same sign as r²SCAN+rVV10.", "zero_point_term_to_add_eV": {"r²SCAN+rVV10": -0.11}}], "rate_constants": {"about": "log₁₀ of rates in s⁻¹ over one saddle at one site, by harmonic transition-state theory. Each takes its method's energies, and r²SCAN+rVV10's quantum vibrations of the atoms that the zero-point terms cover, with those under 50 cm⁻¹ raised to that. The spread is that of the methods with dispersion. It isn't the whole error, since tunnelling, other paths, anharmonic motion and the other atoms' entropy are left out. None is given where a barrier is too low for the theory, or from a molecule that the method binds by under 3kT. They haven't been checked against measurements, and aren't rates of growth or etching.", "tables": [{"of": "From the adsorbed complex over saddle 2. The products lie above this saddle, so the whole step can be far slower. ", "rates": [{"celsius": 25, "log10_per_second": {"r²SCAN+rVV10": -11.6, "CCSD(T) on a cluster": -11.3, "HSE06-D3(BJ)": -12.6, "rev-vdW-DF2": -11.6, "RPBE": -16.5, "ωB97M-V on a cluster": -10.3}, "spread_in_decades": 2.3}, {"celsius": 250, "log10_per_second": {"r²SCAN+rVV10": -1.6, "CCSD(T) on a cluster": -1.5, "HSE06-D3(BJ)": -2.2, "rev-vdW-DF2": -1.6, "RPBE": -4.4, "ωB97M-V on a cluster": -0.9}, "spread_in_decades": 1.3}, {"celsius": 600, "log10_per_second": {"r²SCAN+rVV10": 3.6, "CCSD(T) on a cluster": 3.7, "HSE06-D3(BJ)": 3.3, "rev-vdW-DF2": 3.7, "RPBE": 2.0, "ωB97M-V on a cluster": 4.1}, "spread_in_decades": 0.8}]}, {"of": "Backwards from intermediate 1 over saddle 1. The molecule can desorb instead, so this doesn't rank gases by how readily they react.", "rates": [{"celsius": 25, "log10_per_second": {"r²SCAN+rVV10": 8.8, "CCSD(T) on a cluster": 7.8, "HSE06-D3(BJ)": 9.0, "rev-vdW-DF2": 9.3, "RPBE": 9.7, "ωB97M-V on a cluster": 7.0}, "spread_in_decades": 2.3}, {"celsius": 250, "log10_per_second": {"r²SCAN+rVV10": 10.7, "CCSD(T) on a cluster": 10.1, "HSE06-D3(BJ)": 10.8, "rev-vdW-DF2": 11.0, "RPBE": 11.2, "ωB97M-V on a cluster": 9.7}, "spread_in_decades": 1.3}, {"celsius": 600, "log10_per_second": {"r²SCAN+rVV10": 11.8, "CCSD(T) on a cluster": 11.4, "HSE06-D3(BJ)": 11.8, "rev-vdW-DF2": 11.9, "RPBE": 12.1, "ωB97M-V on a cluster": 11.2}, "spread_in_decades": 0.7}]}]}, "notes": ["In the adsorbed complex a proton is already shared or has passed to a base, and no other bond has changed. That is the lowest state found before the highest saddle."], "states": {"about": "All of these are r²SCAN+rVV10's, unless a key names another method. An atom's number is its place in the cell, and a bonded neighbour is any atom within about 1.3 times the sum of the covalent radii, which at a saddle can be a mere contact. Energies count from the surface before the step, with any arriving gas far away. An imaginary wavenumber is from DFT's curvature along a direction that the optimiser's model gave, so its size is roughly a lower limit. Stiff vibrations are the harmonic ones above 1300 cm⁻¹, of the atoms around the reacting bonds alone. A slab's gap and edges are those of the whole thin slab at its k-points, surface states and underside included, so they aren't the material's own. Where a molecule has no bound empty level, its LUMO is a state of its box. The dipole is the whole cell's, and is positive where its positive end is on top. Bader's charges are from VASP's smooth valence density, in basins that critic2 found, and in tests lay up to 0.23 e from those of our DFT code (about 6% of Si's, and 10% of H's). ", "in_order": [{"state": "the surface before the step", "is": "a minimum", "lengths_Å": {"Si85–N99": 1.71}, "stiff_vibrations_per_cm": [1435, 1448, 2999, 3079, 3115, 3384], "bonded_neighbours_Å": {"N99": "H132 1.02, Si72 1.71, Si85 1.71"}, "bader_charges_e": {"Si85": 3.02, "N99": -2.02}, "gap_eV": {"r²SCAN+rVV10": 3.74, "HSE06-D3(BJ)": 4.18}, "band_edges_from_the_vacuum_eV": {"r²SCAN+rVV10": {"highest_filled": -4.31, "lowest_empty": -0.57}, "HSE06-D3(BJ)": {"highest_filled": -4.92, "lowest_empty": -0.74}}, "dipole_e_Å": 0.7, "angles_deg": {"Si85–N99–Si72": 128}}, {"state": "the first arriving gas", "is": "a molecule of HF", "lengths_Å": {"F161–H162": 0.92}, "stiff_vibrations_per_cm": [4055], "bonded_neighbours_Å": {"F161": "H162 0.92", "H162": "F161 0.92"}, "bader_charges_e": {"F161": -0.77, "H162": 0.77}, "homo_lumo_gap_eV": {"r²SCAN+rVV10": 9.72, "HSE06-D3(BJ)": 10.73}}, {"state": "the second arriving gas", "is": "a molecule of H₂O", "lengths_Å": {"O163–H164": 0.96}, "stiff_vibrations_per_cm": [1629, 3778, 3882], "bonded_neighbours_Å": {"O163": "H164 0.96, H165 0.96", "H164": "O163 0.96"}, "bader_charges_e": {"O163": -1.25, "H164": 0.62}, "homo_lumo_gap_eV": {"r²SCAN+rVV10": 7.19, "HSE06-D3(BJ)": 7.95}}, {"state": "the adsorbed complex", "is": "a minimum off the path, the lowest that was found before the step's heavy atoms react, which may lie at another site", "energy_eV": -1.45, "lengths_Å": {"O163–H162": 2.56, "F161–H162": 1.42, "O163–H164": 0.99, "H162–N149": 1.1, "F161–H130": 1.9}, "bonded_neighbours_Å": {"H130": "N97 1.02", "N149": "H155 1.02, H152 1.02, H162 1.10, Si92 1.83", "F161": "none", "H162": "N149 1.10", "O163": "H165 0.96, H164 0.99", "H164": "O163 0.99"}, "bader_charges_e": {"H130": 0.49, "N149": -1.56, "F161": -0.81, "H162": 0.6, "O163": -1.33, "H164": 0.69, "sum over the atoms from the gas": -0.24}, "gap_eV": {"r²SCAN+rVV10": 3.95, "HSE06-D3(BJ)": 4.48}, "dipole_e_Å": 0.45, "other_bonds_since_the_reactants": "N149–H162 formed"}, {"state": "the path's start", "is": "a minimum", "energy_eV": -1.34, "lengths_Å": {"Si85–F161": 7.3, "O163–H162": 1.51, "N99–H164": 3.37, "F161–H162": 0.98, "O163–H164": 0.99, "Si85–N99": 1.71}, "bonded_neighbours_Å": {"N99": "H132 1.02, Si72 1.71, Si85 1.71", "F161": "H162 0.98", "H162": "F161 0.98", "O163": "H164 0.99, H165 0.99", "H164": "O163 0.99"}, "bader_charges_e": {"Si85": 3.02, "N99": -1.99, "F161": -0.83, "H162": 0.76, "O163": -1.33, "H164": 0.66, "sum over the atoms from the gas": -0.1}, "gap_eV": {"r²SCAN+rVV10": 4.05, "HSE06-D3(BJ)": 4.6}, "dipole_e_Å": 0.11}, {"state": "saddle 1", "is": "a saddle", "energy_eV": -0.38, "lengths_Å": {"Si85–F161": 4.07, "O163–H162": 1.36, "N99–H164": 1.22, "F161–H162": 1.03, "O163–H164": 1.36, "Si85–N99": 1.79}, "angles_deg": {"H162–F161–Si85": 74, "N99–Si85–F161": 63, "F161–H162–O163": 172, "H164–O163–H162": 98, "O163–H164–N99": 157, "Si85–N99–H164": 125}, "imaginary_wavenumber_per_cm": 860, "bonded_neighbours_Å": {"N99": "H132 1.06, H164 1.22, Si72 1.77, Si85 1.79", "F161": "H162 1.03", "H162": "F161 1.03", "O163": "H165 0.96", "H164": "N99 1.22"}, "bader_charges_e": {"Si85": 3.0, "N99": -1.93, "F161": -0.82, "H162": 0.72, "O163": -1.31, "H164": 0.56}, "gap_eV": {"r²SCAN+rVV10": 4.21, "HSE06-D3(BJ)": 4.77}, "dipole_e_Å": -0.08}, {"state": "intermediate 1", "is": "a minimum", "energy_eV": -0.73, "lengths_Å": {"Si85–F161": 3.58, "O163–H162": 1.06, "N99–H164": 1.04, "F161–H162": 1.35, "O163–H164": 2.55, "Si85–N99": 1.82}, "bonded_neighbours_Å": {"N99": "H164 1.04, H132 1.09, Si72 1.80, Si85 1.82", "F161": "none", "H162": "O163 1.06", "O163": "H165 0.96, H162 1.06", "H164": "N99 1.04"}, "bader_charges_e": {"Si85": 3.0, "N99": -1.87, "F161": -0.82, "H162": 0.69, "O163": -1.38, "H164": 0.5}, "gap_eV": {"r²SCAN+rVV10": 4.29, "HSE06-D3(BJ)": 4.85}, "dipole_e_Å": -0.15}, {"state": "saddle 2", "is": "a saddle", "energy_eV": -0.1, "lengths_Å": {"Si85–F161": 2.22, "O163–H162": 0.97, "N99–H164": 1.03, "F161–H162": 2.51, "O163–H164": 2.78, "Si85–N99": 1.83}, "angles_deg": {"H162–F161–Si85": 121, "N99–Si85–F161": 72, "F161–H162–O163": 136, "H164–O163–H162": 42, "O163–H164–N99": 129, "Si85–N99–H164": 102}, "bonded_neighbours_Å": {"N99": "H164 1.03, H132 1.07, Si72 1.78, Si85 1.83", "F161": "Si85 2.22", "H162": "O163 0.97", "O163": "H162 0.97, H165 0.98", "H164": "N99 1.03"}, "bader_charges_e": {"Si85": 2.99, "N99": -1.84, "F161": -0.85, "H162": 0.66, "O163": -1.34, "H164": 0.48}, "gap_eV": {"r²SCAN+rVV10": 4.06, "HSE06-D3(BJ)": 4.62}, "dipole_e_Å": 0.15}, {"state": "the path's end", "is": "a minimum", "energy_eV": -0.2, "lengths_Å": {"Si85–F161": 1.81, "O163–H162": 0.98, "N99–H164": 1.03, "F161–H162": 2.86, "O163–H164": 2.67, "Si85–N99": 1.88}, "bonded_neighbours_Å": {"N99": "H164 1.03, H132 1.06, Si72 1.77, Si85 1.88", "F161": "Si85 1.81", "H162": "O163 0.98", "O163": "H162 0.98, H165 0.99", "H164": "N99 1.03"}, "bader_charges_e": {"Si85": 3.03, "N99": -1.83, "F161": -0.88, "H162": 0.65, "O163": -1.35, "H164": 0.48}, "gap_eV": {"r²SCAN+rVV10": 3.91, "HSE06-D3(BJ)": 4.45}, "dipole_e_Å": 0.35}, {"state": "the surface after the step", "is": "a minimum", "lengths_Å": {"Si85–F161": 1.81, "N99–H164": 1.04, "Si85–N99": 1.88}, "bonded_neighbours_Å": {"N99": "H164 1.04, H132 1.05, Si72 1.77, Si85 1.88", "F161": "Si85 1.81", "H164": "N99 1.04"}, "bader_charges_e": {"Si85": 3.03, "N99": -1.82, "F161": -0.88, "H164": 0.48}, "gap_eV": {"r²SCAN+rVV10": 3.74, "HSE06-D3(BJ)": 4.26}, "band_edges_from_the_vacuum_eV": {"r²SCAN+rVV10": {"highest_filled": -4.47, "lowest_empty": -0.73}, "HSE06-D3(BJ)": {"highest_filled": -5.07, "lowest_empty": -0.81}}, "dipole_e_Å": 0.55}, {"state": "the leaving gas", "is": "a molecule of H₂O", "lengths_Å": {"O163–H162": 0.96}, "stiff_vibrations_per_cm": [1635, 3778, 3881], "bonded_neighbours_Å": {"H162": "O163 0.96", "O163": "H165 0.96, H162 0.96"}, "bader_charges_e": {"H162": 0.61, "O163": -1.22}, "homo_lumo_gap_eV": {"r²SCAN+rVV10": 7.2, "HSE06-D3(BJ)": 7.96}}]}, "structures": {"about": "Positions in Å of the reacting groups and the atoms that hold them, with the vacuum along +z. The minima and saddles are r²SCAN+rVV10's. The slab is periodic in its plane, so two bonded atoms may be printed a cell apart."}, "run_times": ["relaxations with the learned potential PET-MAD and D3(BJ) (160 atoms): 130 s on 8 vCPUs (AMD EPYC).", "search for the lowest product with the learned potential PET-MAD and D3(BJ), 3 runs (162 to 165 atoms): 497 to 848 s each on 16 vCPUs (AMD EPYC, Intel Xeon).", "search for the step's paths with the learned potential PET-MAD and D3(BJ) (165 atoms): 8,752 s on 16 vCPUs (AMD EPYC).", "starts for a second search with the learned potential PET-MAD and D3(BJ) (165 atoms): 679 s on 8 vCPUs (AMD EPYC).", "searches for saddles and their ends with a learned potential, and not DFT (165 atoms): 82 s on one shared H100.", "single points on a second search's paths with the learned potential PET-MAD and D3(BJ) (165 atoms): 247 s on 4 vCPUs (AMD EPYC).", "first guesses at the step's saddles with the learned potential PET-MAD and D3(BJ) (162 atoms): 560 s on 16 vCPUs (Intel Xeon).", "relaxations with a learned potential, and not DFT (162 atoms): 31 s on one shared H100.", "checks of the proposed structures with the learned potential PET-MAD and D3(BJ) (162 atoms): 37 s on 8 vCPUs (AMD EPYC).", "search for adsorbed complexes with the learned potential PET-MAD and D3(BJ), 3 runs (165 atoms): 877 to 1,450 s each on 16 vCPUs (AMD EPYC).", "single points of a molecule or a capped cluster in HSE06-D3(BJ), ωB97M-V, r²SCAN+rVV10, in a triple-zeta basis, in PySCF, 11 runs (2 to 29 atoms): 9 to 274 s each on 8 vCPUs (AMD EPYC, Intel Xeon).", "CCSD(T) of a molecule or a capped cluster in a triple-zeta basis, with MP2 in a quadruple-zeta one, in PySCF, 8 runs (24 to 29 atoms): 596 to 2,931 s each on 16 vCPUs (AMD EPYC, Intel Xeon).", "CCSD(T) of a molecule or a capped cluster in a triple-zeta basis, with MP2 in a quadruple-zeta one, in PySCF, 3 runs (2 to 3 atoms): 5 to 10 s each on 8 vCPUs (AMD EPYC, Intel Xeon)."]}